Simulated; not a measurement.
{"fragment": "Co(CH3CH(CH3)NCHCHNC(CH3)CH3)(iPr-dad)", "formula": "CoC16H31N4", "abbreviations": {"iPr-dad": "1,4-diisopropyl-1,4-diazabutadiene, C8H16N2"}, "face": "CoAl(110)", "about": "Part of a network of reactions for the thermal atomic layer deposition of CoAl on itself. The slab was cut from the crystal at rev-vdW-DF2's lattice (a = 2.839 Å), and is 6.2 Å thick, with its lowest 50% of atoms held and Al and Co outermost. It's the face that NiAl and RhAl have lowest in rev-vdW-DF2, and its surface energy is 5% above that of CoAl's own lowest, (210), at the middle of the film's range of chemical potentials. In rev-vdW-DF2's tests of this slab with Cl, CO and an adatom, a finer k-mesh than the energies' moved an energy of adsorption by up to 0.02 eV (0.8%), a wider cell (where the site was the same) by 0.006 eV (0.3%), and more held layers by 0.04 eV (1.9%), where the percentages are of those energies' mean size. The clean slab has no moment in rev-vdW-DF2, but r²SCAN+rVV10 has a magnetic state that is 41 meV an atom lower, which isn't used.", "method": "Plane-wave PAW DFT. rev-vdW-DF2 made the structures and vibrations, from starts that learned potentials proposed, and r²SCAN+rVV10, optB88-vdW and RPBE are single points on those structures. optB88-vdW is close kin to rev-vdW-DF2, so their agreement shows little, and RPBE has no dispersion, so it binds large fragments too weakly. A star marks what is adsorbed. Each fragment is alone in its cell on a clean face, where a film that grows is crowded and rough. Energies are electronic, with no zero-point energy unless they say so. The slab is Al56Co56, with its lowest 56 atoms held, in a cell of 1.60 nm² by 25 Å, with a dipole correction. Its k-mesh is 2×2 shifted for structures and 2×2 shifted for energies, which are extrapolated from a Gaussian smearing of 0.2 eV. Each energy had a search for lower electronic states. rev-vdW-DF2's also tested for a magnet, and the other methods have spin only where it found one. Free molecules and solids were relaxed in rev-vdW-DF2 too, in cells and meshes of their own, and each method has one cutoff for them and the slab. Atoms count as bonded within 1.22 times the sum of their covalent radii plus 0.1 Å, and hollows of different stacking aren't told apart. Wavenumbers are with the slab held still, so by the reduced mass the stretch of a bond to one of its atoms is too low, by up to about half where that atom is much the lighter.", "search": "The learned potential PET-MAD relaxed 112 starts, which were made by docking it at random sites. It then tried 96 changes to the lowest. Another learned potential relaxed 144 more starts. DFT relaxed 5 of the proposed structures. Its state came from none of those searches' starts, but from a second search or a saddle's descent.", "known_errors": ["Against 9 binding energies of H, O and small molecules on Ru, Rh and Ir, derived from measurements, the mean absolute error was 0.33 eV (29% of the mean size) in rev-vdW-DF2, 0.49 (43%) in r²SCAN+rVV10, 0.33 (29%) in optB88-vdW and 0.29 (25%) in RPBE. In rev-vdW-DF2, all of them were too strong. RPBE's error is mostly that of NH₃ and two alkanes, which it binds too weakly or not at all. In rev-vdW-DF2, 7 differences between them of over 0.2 eV (0.61 on average) were 25% off, and 100% had the right sign. So rev-vdW-DF2 missed our pass mark (0.2 eV and 25%, with differences under 50% off and 85% right in sign). Trends between faces are barely tested. No measured case had a halogen, a precursor or a large ligand, or was on Mo or a compound.", "In all 26 whole reactions that were checked against tabulated enthalpies (of metal halides, carbonyls and RuO₄), all four methods put the way from the gaseous precursor to the film too far uphill, by a mean 1.6 to 1.9 eV a molecule (47% to 57% of the mean size). Their spread doesn't show this error, and how it's shared among the steps is unknown.", "A random 75 early fragments were searched again, about three times as hard and from another seed. In rev-vdW-DF2 that found a state over 0.1 eV lower (3% of a mean formation energy) in 6 of them, by at most 0.8 eV. The larger ones among them had had about 50 to 65 starts on PET-MAD, where later ones have 112."], "first_starts_that_became_something_else_on_PET-MAD": {"Co(CH3CH(CH3)NCHCHNC(CH3)CH3)(CH3CH(CH3)NCHCNCH(CH3)CH3)* + H*": 12, "Co(CH3CH(CH3)NCCHNC(CH3)CH3)(iPr-dad)* + H*": 7, "Co(CH3CH(CH3)NCHCNC(CH3)CH3)(iPr-dad)* + H*": 3, "Co(CH3CH(CH3)NCHCHNC(CH3)CH3)(CH3CH(CH3)NC)2* + 2 H*": 2, "others": 4}, "formation_energy_eV": {"reaction": "Co(solid) + 16 CH4(g) + 4 NH3(g) → Co(CH3CH(CH3)NCHCHNC(CH3)CH3)(iPr-dad)* + 22.5 H2(g)", "rev-vdW-DF2": 12.51, "r²SCAN+rVV10": 14.35, "optB88-vdW": 12.27, "RPBE": 19.89, "range": "7.62 eV, 52% of their mean size (2.08 eV without RPBE)", "signs": "agree"}, "in_rev-vdW-DF2": {"bonded": "Co to 2 Al and 2 Co; N to 1 Co; C to 1 Al and 1 Co (×2); C to 1 Co (×2); N to 1 Al and 1 Co (×2)", "bonds_to_the_slab_Å": {"Co1–Al(s)": [2.19, 2.41], "Co1–Co(s)": [2.49, 2.79], "N12–Co(s)": [2.03], "C13–Co(s)": [2.06], "C13–Al(s)": [2.36], "C15–Co(s)": [1.96], "N17–Al(s)": [1.98], "N17–Co(s)": [2.12], "C38–Co(s)": [2.07], "C40–Co(s)": [2.01], "C40–Al(s)": [2.47], "N42–Al(s)": [1.96], "N42–Co(s)": [2.06]}, "own_bonds_Å": {"C2–C6": 1.52, "C6–C8": 1.53, "Co1–N12": 1.89, "C6–N12": 1.5, "N12–C13": 1.45, "C13–C15": 1.47, "C15–N17": 1.45, "N17–C18": 1.5, "C18–C20": 1.52, "C18–C24": 1.53, "C28–C32": 1.5, "C32–C33": 1.5, "Co1–N37": 1.9, "C32–N37": 1.31, "N37–C38": 1.47, "C38–C40": 1.43, "C40–N42": 1.45, "N42–C43": 1.49, "C43–C45": 1.53, "C43–C49": 1.52}, "bader_charge_e": -2.79, "bader_charges_e": {"Co1": -0.26, "C2": 0.01, "C6": 0.31, "C8": 0.02, "N12": -0.97, "C13": -0.01, "C15": 0.16, "N17": -1.23, "C18": 0.33, "C20": 0.01, "C24": 0.01, "C28": 0.0, "C32": 0.59, "C33": 0.01, "N37": -1.11, "C38": 0.13, "C40": 0.13, "N42": -1.25, "C43": 0.33, "C45": 0.01, "C49": 0.02}, "work_function_eV": {"clean": 5.01, "with_it": 3.48}, "d_band_centre_of_the_bonded_atoms_when_clean_eV": -0.72, "largest_move_of_a_slab_atom_Å": 0.28, "wavenumbers_cm-1": "51 62 70 73 85 87 90 99 105 118 125 128 139 146 167 176 180 199 199 206 211 216 221 225 231 236 238 247 257 266 279 309 328 353 362 377 391 392 401 407 413 432 463 481 488 507 515 536 550 601 611 628 689 770 799 804 820 830 848 890 891 894 898 901 908 914 918 930 931 933 938 962 978 1013 1029 1046 1048 1074 1094 1097 1108 1112 1116 1116 1121 1147 1151 1154 1162 1220 1230 1250 1271 1278 1287 1290 1317 1323 1326 1334 1338 1344 1347 1347 1350 1353 1357 1361 1400 1410 1411 1415 1418 1421 1423 1426 1428 1430 1434 1438 1440 1441 1446 1449 1548 2751 2836 2840 2860 2905 2905 2910 2917 2924 2926 2927 2934 2935 2967 2969 2973 2974 2980 2984 2988 2991 2995 2995 2998 3002 3003 3008 3010 3013 3017 3064", "poses_and_their_eV_above_it_on_the_structures_mesh": [["Co to 2 Al and 2 Co; N to 1 Co; C to 1 Al and 1 Co (×2); C to 1 Co (×2); N to 1 Al and 1 Co (×2)", 0.0], ["Co to 2 Al and 2 Co; N to 1 Co (×2); C to 1 Al and 1 Co; C to 1 Co (×3); N to 1 Al and 1 Co; N to 1 Al", 0.51], ["Co to 2 Al and 2 Co; N to 1 Co (×2); C to 1 Co (×2); C to 1 Al and 1 Co (×2); N to 2 Al", 0.58], ["Co to 2 Al and 2 Co; N to 1 Co (×2); C to 1 Al and 1 Co (×2); C to 1 Co (×2); N to 1 Al and 1 Co", 0.6], ["Co to 2 Al and 1 Co; N to 1 Al (×4); C to 1 Al and 1 Co (×2); C to 1 Co (×2)", 0.61]], "structure_Å": "Co1 0.00 0.00 1.61; C2 -2.56 0.67 3.27; H3 -3.23 0.85 4.13; H4 -3.17 0.47 2.38; H5 -1.97 -0.23 3.49; C6 -1.66 1.88 3.08; H7 -2.30 2.77 2.86; C8 -0.84 2.17 4.34; H9 -1.51 2.33 5.20; H10 -0.21 3.06 4.23; H11 -0.18 1.32 4.57; N12 -0.73 1.72 1.92; C13 -0.07 2.96 1.60; H14 -0.68 3.83 1.95; C15 1.37 3.23 1.66; H16 1.95 2.58 2.33; N17 1.82 4.61 1.61; C18 2.21 5.11 2.97; H19 1.40 4.75 3.64; C20 2.22 6.63 3.07; H21 3.09 7.06 2.54; H22 1.30 7.08 2.65; H23 2.30 6.93 4.13; C24 3.53 4.53 3.46; H25 3.73 4.85 4.49; H26 3.54 3.43 3.44; H27 4.35 4.89 2.82; C28 0.38 -1.95 3.96; H29 -0.12 -1.43 4.79; H30 0.61 -2.97 4.32; H31 -0.32 -2.03 3.11; C32 1.64 -1.25 3.55; C33 2.81 -1.43 4.46; H34 3.57 -0.65 4.33; H35 3.29 -2.41 4.31; H36 2.46 -1.41 5.51; N37 1.61 -0.52 2.47; C38 2.83 0.09 1.92; H39 2.93 1.14 2.23; C40 4.05 -0.65 1.75; H41 4.09 -1.66 2.19; N42 5.34 -0.04 1.52; C43 6.23 0.17 2.70; H44 7.20 0.48 2.26; C45 6.49 -1.11 3.49; H46 6.87 -1.90 2.81; H47 7.26 -0.92 4.26; H48 5.59 -1.50 3.99; C49 5.75 1.33 3.57; H50 5.67 2.24 2.97; H51 4.76 1.12 4.02; H52 6.46 1.51 4.39; Al(s) 1.00 0.50 -0.27; Al(s) -1.39 -1.16 0.01; Co(s) -1.35 1.36 0.02; Co(s) 0.89 -1.98 -0.15; Al(s) -1.42 3.87 -0.12; Co(s) 0.90 2.92 -0.21; Al(s) 0.88 5.51 0.12; Co(s) 3.16 4.54 -0.04; Co(s) 3.23 -0.33 -0.06; Al(s) 5.70 -1.21 -0.01; Co(s) 5.45 1.29 -0.05"}, "doubts": ["Some of these results are doubtful; see the notes after them."], "notes_on_the_results": {"doubts": ["It had the program's warning on its electronic state: unconfirmed nonmagnetic state."]}, "run_times": ["a search for a fragment's poses with the learned potential PET-MAD (164 atoms): 1,883 s on 16 vCPUs (AMD EPYC).", "relaxations with a learned potential, and not DFT (164 atoms): 64 s on one shared H100.", "rev-vdW-DF2 relaxation of a slab, 6 runs (112 to 164 atoms): 90 to 3,277 s each on 16 vCPUs (AMD EPYC, Intel Xeon).", "rev-vdW-DF2 single point on a slab, with a search for lower electronic states, 3 runs (112 to 164 atoms): 39 to 2,951 s each on 16 vCPUs (AMD EPYC).", "r²SCAN+rVV10 single point on a slab, with a search for lower electronic states, 2 runs (112 to 164 atoms): 188 to 229 s each on 16 vCPUs (AMD EPYC).", "optB88-vdW single point on a slab, with a search for lower electronic states, 2 runs (112 to 164 atoms): 53 to 59 s each on 16 vCPUs (AMD EPYC).", "RPBE single point on a slab, with a search for lower electronic states, 2 runs (112 to 164 atoms): 37 to 41 s each on 16 vCPUs (AMD EPYC).", "rev-vdW-DF2 force constants of an adsorbate by finite differences in the DFT code, 9 runs (164 atoms): 989 to 3,335 s each on 16 vCPUs (AMD EPYC, Intel Xeon)."]}